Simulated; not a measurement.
{"formula": "Cs2Cu2HfSe4", "space_group": "C222", "property": "Bader charges", "method": {"name": "r²SCAN+rVV10, with Bader's analysis of the density", "program": "our DFT code", "known_error": "In our tests on over 100 crystals, our DFT code's and VASP's mean charges of an element differed by 0.01 e in the median, and by about 0.3 e at most, in perchlorates, where our DFT code's match a calculation with all the electrons."}, "notes": ["A Bader charge is not an oxidation state: in a salt it's usually smaller, and in an alloy it also counts how the atoms share the space.", "Our own script averages the atoms' charges, and gives any maximum of the density on a bond between two like atoms of a non-metal or metalloid to those atoms.", "The values leave out spin–orbit coupling.", "The remaining notes are on the crystal's structure and ground state.", "r²SCAN+rVV10 puts Cu's and Ag's filled d levels too high, so such a compound's gap is typically 0.6 to 1.1 eV too narrow, and can close."], "structure": {"cell": {"a": 5.9, "b": 14.4, "c": 5.904}, "sites": [["Cs", "4k", 0.25, 0.25, 0.2585], ["Cu", "2a", 0, 0, 0], ["Cu", "2c", 0.5, 0, 0.5], ["Hf", "2b", 0, 0.5, 0], ["Se", "8l", 0.2515, 0.4046, 0.7496]], "relaxed_in": "r²SCAN+rVV10", "starting_structure": "a calculated one, made by putting other elements into a structure from the Materials Project or the Crystallography Open Database and relaxing it with the learned potential PET-OMat"}, "values": {"mean_charges_e": {"Cs": 0.78, "Cu": 0.31, "Hf": 1.87, "Se": -1.01}, "mean_basin_volumes_Å3": {"Cs": 35.3, "Cu": 15.7, "Hf": 14.6, "Se": 33.5}}, "ground_state": {"method": "r²SCAN+rVV10", "program": "our DFT code", "energy_above_hull_meV_per_atom": 5, "magnetic_order": "none"}, "run_times": {"this_property": ["Our DFT code, r²SCAN+rVV10 single point with Bader charges (9 atoms, 160 k-points): 68 s on 4 vCPUs (Intel Xeon)."]}}